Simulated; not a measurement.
{"formula": "MnRuP", "space_group": "P2_1/c", "property": "orbital make-up of the electronic states", "method": {"name": "r²SCAN, with Löwdin's projections of the states", "program": "our DFT code", "known_error": "In our tests on 61 crystals, our DFT code and VASP agreed within 0.05 eV on a centre and 1 point on a share nine times in ten, but another choice of orbitals often changes a share by 10 to 60% of itself, and typically moves a centre by 0.1 eV, or by 0.3 for an early metal's d and 0.7 for a metal's p."}, "notes": ["Our DFT code projects the states on free atoms' orbitals, made orthogonal by Löwdin's method, and our own script averages over energy, so counts and shares are approximate.", "A shell's centre is the mean energy of the middle 80% of its filled states, over all its element's atoms, and its marks are the means around their 10% and 90% points. Its count includes its share of the bonds, so a formally empty shell has one too.", "Energies are from the Fermi level, and states are counted down to −12 eV, or −17 for P 3p. A shell may have gaps between its marks, so its centre is a mean and needn't be a level. Weight in a distant band can pull a mark far out, and the centre too.", "Densities of states are of both spins, and are converged to about 5%, except beside narrow peaks and in dips. Those at the Fermi level are averaged over about 0.1 eV, so beside a steep edge they take in its tail.", "The rest of the states lies in shells that aren't named, such as most elements' outer s, or in no orbital, as between the atoms. Most metals' empty p shells aren't projected on, so their neighbours' counts and shares take in part of that weight.", "The remaining notes are on the crystal's structure and ground state.", "r²SCAN can give a metal moments that are too large, or that the real one lacks, and can choose the wrong order."], "caution": "The crystal's structure or ground state is in some doubt; see the notes after the results.", "values": {"filled_shells": {"Mn 3d": {"electrons_per_atom": 5.7, "centre_eV": -2.66, "lower_mark_eV": -5.3, "upper_mark_eV": -0.7}, "Ru 4d": {"electrons_per_atom": 7.3, "centre_eV": -2.78, "lower_mark_eV": -5.9, "upper_mark_eV": -0.7}, "P 3p": {"electrons_per_atom": 3.6, "centre_eV": -5.57, "lower_mark_eV": -7.3, "upper_mark_eV": -2.4}}, "states_at_the_fermi_level_per_eV_per_atom": 0.61, "mean_states_per_eV_per_atom_in_ranges_from_the_fermi_level": {"−1.5 to 0 eV": 0.86, "−0.3 to 0 eV": 0.6, "0 to 0.3 eV": 0.47, "0 to 1.5 eV": 0.63}, "shares_at_the_fermi_level_percent": {"Ru 4d": 47, "Mn 3d": 38, "P 3p": 9, "the rest": 6}, "states_at_the_fermi_level_per_eV_per_atom_of_its_element": {"Mn 3d": 0.68, "Ru 4d": 0.85, "P 3p": 0.17}}, "structure": {"cell": {"a": 3.803, "b": 5.757, "c": 7.613, "beta": 115.1}, "sites": [["Mn", "4e", 0.1929, 0.1362, 0.4443], ["Ru", "4e", 0.3949, 0.5239, 0.6646], ["P", "4e", 0.1416, 0.7389, 0.3743]], "relaxed_in": "r²SCAN", "starting_structure": "a calculated one from the Open Quantum Materials Database"}, "ground_state": {"method": "r²SCAN", "program": "our DFT code", "energy_above_hull_meV_per_atom": 212, "magnetic_order": "antiferromagnetic"}, "notes_on_the_results": {"notes": ["Within 1.5 eV of the Fermi level the density of states, per eV and atom and averaged over about 0.1 eV, is highest (1.06) at −0.85 eV. Within 1.5 eV of the Fermi level it is lowest (0.34) at +0.40 eV.", "The remaining notes are on the crystal's structure and ground state.", "The crystal's relaxation began in space group Pnma with 12 atoms in the primitive cell, and didn't keep that symmetry.", "The crystal lies 212 meV per atom above another structure of this formula, one built by analogy with a form of MnFeP, in space group Pnma.", "Against the structure on which the magnetic orders were first compared, the lowest one's relaxation strains the crystal by up to 4.7% and shifts atoms by up to 0.08 Å."]}, "run_times": {"this_property": ["Our DFT code, r²SCAN single point with density of states (24 atoms, 150 k-points, 1,200-point k-mesh for the density of states, spin-polarised): 7.8 min on 16 vCPUs (AMD EPYC)."]}}